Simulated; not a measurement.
{"formula": "Tl3V5O14", "space_group": "P31m", "property": "Seebeck coefficient against doping and temperature", "of": {"carriers": "electrons"}, "method": {"name": "Boltzmann equation at a constant relaxation time, on HSE06's bands with spin–orbit coupling, as our own script fitted them to its levels and r²SCAN's", "program": "The DFT code and BoltzTraP2 26.3.1", "known_error": "In our only tests with gaps over 1 eV in r²SCAN, on three oxides and TiCoSb, whose gaps reach 2.2 eV, it fell short of all 14 measured coefficients, typically by a third."}, "notes": ["BoltzTraP2 interpolated the bands from 102 k-points that symmetry leaves distinct, and misses further points near the edges by about 1 meV.", "Each mass is that of one parabolic band with as many electrons and the same conductivity or Seebeck coefficient.", "While one sign of carrier conducts, the coefficient depends on how the relaxation time changes with energy, and not on its length. The second set of values has scattering in proportion to the density of states, which in doped crystals missed measurements by more, nearly always falling short, and sometimes had the wrong sign.", "The highest power factor is sought among the dopings of 10¹⁷ to 10²¹ per cm³ that give the coefficient the carriers' own sign, and leave the Fermi level within 0.5 eV of the gap.", "Doping only moves the Fermi level in the static crystal's bands, which is crude at 10²¹ per cm³. Phonon drag and polarons are left out, and whether the crystal can be so doped or so heated isn't calculated.", "The remaining notes are on the crystal's structure and ground state.", "In our tests on thirteen oxides of pentavalent V, the gap in r²SCAN was from 13% narrower than the measured one to 30% wider, and more often wider."], "caution": "Some of these results are doubtful; see the notes after them.", "values": {"net_doping_per_cm3": [1e+18, 1e+19, 1e+20, 1e+21], "seebeck_coefficient_microvolt_per_K": {"300 K": [-686, -488, -292, -108], "600 K": [-750, -552, -354, -157], "900 K": [-776, -577, -378, -178]}, "seebeck_coefficient_with_scattering_by_density_of_states_microvolt_per_K": {"300 K": [-641, -443, -250, -85], "600 K": [-718, -519, -322, -129], "900 K": [-750, -552, -353, -154]}, "seebeck_coefficient_by_axis_microvolt_per_K": {"a": {"300 K": [-687, -488, -292, -108], "600 K": [-750, -552, -354, -157], "900 K": [-776, -577, -378, -178]}, "c": {"300 K": [-638, -440, -245, -79], "600 K": [-727, -528, -332, -149], "900 K": [-770, -571, -374, -180]}}, "conductivity_over_relaxation_time_1e18_per_ohm_m_s": {"300 K": [0.015, 0.15, 1.5, 14], "600 K": [0.012, 0.12, 1.2, 11], "900 K": [0.01, 0.1, 0.99, 9.1]}, "conductivity_over_relaxation_time_by_axis_1e18_per_ohm_m_s": {"a": {"300 K": [0.022, 0.22, 2.2, 20], "600 K": [0.019, 0.19, 1.8, 17], "900 K": [0.015, 0.15, 1.5, 14]}, "c": {"300 K": [0.00017, 0.0017, 0.016, 0.098], "600 K": [0.0001, 0.001, 0.01, 0.081], "900 K": [7.8e-05, 0.00077, 0.0076, 0.067]}}, "fermi_level_above_the_conduction_band_bottom_eV": {"300 K": [-0.15, -0.08, -0.02, 0.07], "600 K": [-0.34, -0.22, -0.1, 0.04], "900 K": [-0.56, -0.38, -0.2, 0.0]}, "conductivity_mass_in_electron_masses": {"300 K": [1.9, 1.9, 1.9, 2.1], "600 K": [2.3, 2.3, 2.3, 2.5], "900 K": [2.8, 2.8, 2.8, 3.1]}, "seebeck_mass_in_electron_masses": {"300 K": [4.5, 4.5, 4.4, 4.0], "600 K": [3.7, 3.7, 3.6, 3.3], "900 K": [3.0, 3.0, 2.9, 2.6]}, "highest_power_factor_over_relaxation_time_1e10_W_per_m_K2_s": {"300 K": 18, "600 K": 29, "900 K": 29}, "doping_at_that_power_factor_per_cm3": {"300 K": 5e+20, "600 K": 7e+20, "900 K": 8e+20}, "seebeck_coefficient_at_that_power_factor_microvolt_per_K": {"300 K": -164, "600 K": -183, "900 K": -195}, "gap_of_these_bands_eV": 2.9}, "structure": {"cell": {"a": 8.685, "c": 5.183}, "sites": [["Tl", "3c", 0.3889, 0, 0], ["V", "2b", "1/3", "2/3", 0.4713], ["V", "3c", 0.7719, 0, 0.4792], ["O", "2b", "1/3", "2/3", 0.7857], ["O", "3c", 0.1676, 0, 0.409], ["O", "3c", 0.7539, 0, 0.7856], ["O", "6d", 0.1688, 0.7072, 0.3558]], "relaxed_in": "r²SCAN", "starting_structure": "a measured one from the Crystallography Open Database"}, "ground_state": {"method": "r²SCAN", "program": "dft", "energy_above_hull_meV_per_atom": 0, "magnetic_order": "none"}, "notes_on_the_results": {"notes": ["The bands are r²SCAN's, corrected by a fit to HSE06's own levels at 36 k-points. Near the edges the fit misses a point that is left out of it by about 4 meV, on average.", "The bands have a gap of 2.90 eV, against a gap of 2.07 eV in r²SCAN with spin–orbit coupling.", "Within 0.3 eV of their bottom, the conduction bands have minima at A (one valley) and at A (one valley, 0.03 eV higher). Valleys with a barrier of under 15 meV between them count as one.", "The values without an axis are for grains of all orientations side by side. It can conduct under 5% as well along c as it does at best, so the coefficient there is of little use."]}, "run_times": {"this_property": ["r²SCAN+SOC single point with band energies, 4 runs (22 atoms, 45 k-points): from 20 s (bands at 6 k-points) to 79 s (bands at 76 k-points) on 16 vCPUs, summing to 2.9 min.", "Gaussian-process model of a hybrid's correction to the bands, 3 runs: 1 to 2 s each on 4 vCPUs, summing to 4 s.", "HSE06+SOC single point with band energies, 4 runs (22 atoms, 16 k-points, light settings): from 3.2 min (bands at 6 k-points) to 5.6 min (bands at 9 k-points) on 32 vCPUs, summing to 18 min.", "BoltzTraP2, band interpolation and Boltzmann transport (22 atoms, 24 bands, 102 irreducible k-points): 6 s on 4 vCPUs (Intel Xeon).", "BoltzTraP2, band interpolation and search for valleys (22 atoms, 24 bands, 102 irreducible k-points): 2 s on 4 vCPUs (Intel Xeon).", "Together these used 10 vCPU-hours."]}}